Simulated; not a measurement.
{"formula": "MgW4O12", "space_group": "P-42m", "property": "lattice thermal conductivity", "of": {"temperature_K": 300}, "method": {"name": "harmonic phonons by finite displacements in r²SCAN+U", "program": "Our DFT code for the forces and phonopy 4.13 for the interpolation, with our own scripts for the force constants and sums", "known_error": "In our tests of r²SCAN, 11 of 136 crystals with a measured structure had an imaginary mode, and in 7 crystals whose lowest mode was at 20i to 73i cm⁻¹, VASP's lay within 9 cm⁻¹ of it."}, "notes": ["The electrons are smeared by 0.15 eV, which weakens any anomaly that comes from the Fermi surface.", "r²SCAN can invent an imaginary mode in a magnetic metal: in our test it gave a stable ferromagnet (hcp Co) a large one, in two programs.", "The k-points can move a metal's low modes far: in our tests a denser mesh raised one by half in one metal, and made a large imaginary one real in another.", "The spectrum is that of this magnetic state, and weak moments that the real metal lacks could hide an instability.", "The values leave out spin–orbit coupling.", "The remaining notes are on the crystal's structure and ground state.", "r²SCAN+U can choose the wrong magnetic order, or give one to a crystal that really has none."], "caution": "Some of these results are doubtful; see the notes after them.", "values": {"conductivity_W_per_m_K": null}, "structure": {"cell": {"a": 5.284, "c": 7.645}, "sites": [["Mg", "1a", 0, 0, 0], ["W", "4m", 0, 0.5, 0.2533], ["O", "2e", 0.5, 0, 0], ["O", "2f", 0.5, 0, 0.5], ["O", "4n", 0.1837, 0.1837, 0.2289], ["O", "4n", 0.3026, 0.3026, 0.7479]], "relaxed_in": "r²SCAN+U (U = 3 eV on W)", "starting_structure": "a calculated one from the Materials Project"}, "ground_state": {"method": "r²SCAN+U", "program": "our DFT code", "energy_above_hull_meV_per_atom": 113, "magnetic_order": "antiferromagnetic"}, "notes_on_the_results": {"notes": ["No conductivity was calculated, since the Boltzmann equation needs every phonon to be real.", "The imaginary modes weren't calculated again with more k-points, although too few can make one where the bands are steep.", "There are imaginary modes at 6 of the 6 wavevectors that were calculated. The lowest calculated mode is 163i cm⁻¹ at M. It has 99% of its kinetic energy on O. O moves furthest. So the crystal, as calculated, would distort at 0 K, unless zero-point motion prevents it. Heat can make such a structure stable, which harmonic phonons can't show.", "The remaining notes are on the crystal's structure and ground state.", "The crystal's relaxation began in space group P-4 with 17 atoms in the primitive cell, and ended within 0.03 Å of the higher symmetry of space group P-42m.", "Another structure of this formula, one from the Materials Project in space group Pm, lies 34 meV per atom below the crystal.", "The ground state's Fermi level lies about 1.2 eV above a gap of about 1.3 eV, with 4 electrons between them for every 34 atoms.", "The crystal comes out as a metal with its U, which suits insulators: a U favours moments, and an order of charges or orbitals that would open a gap can be missed."]}, "run_times": {"this_property": ["Our DFT code, r²SCAN+U single point, 70 runs (spin-polarised): from 34 s (34 atoms, 128 k-points) to 2.9 min (68 atoms, 64 k-points) on 16 vCPUs (AMD EPYC), summing to 2.2 h.", "phonopy, phonon spectrum and thermal properties from given force constants (17 atoms): 2 s on 4 vCPUs (AMD EPYC).", "phonopy, phonon density of states from given force constants (17 atoms): 2 s on 4 vCPUs (AMD EPYC).", "Together these used 35 vCPU-hours."]}}